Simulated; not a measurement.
{"title": "Selective deposition: the packing of a layer of SiMe₃(NMe₂) [(dimethylamino)trimethylsilane] on amorphous Si₂N₂O with 1.7 NH₂, 3.4 OH and 3.4 NH per nm²", "series": [{"series": "Selective deposition: a layer of SiMe₃(NMe₂) [(dimethylamino)trimethylsilane] on each surface", "what_changes": "the surface"}, {"series": "Selective deposition: a layer of each inhibitor on amorphous Si₂N₂O with 1.7 NH₂, 3.4 OH and 3.4 NH per nm²", "what_changes": "the inhibitor"}], "layer": "a layer of SiC₃H₉ from SiMe₃(NMe₂), held by Si–O bonds, in place of some of the face's H", "equation": "SiMe₃(NMe₂) + H* → SiC₃H₉* + C₂H₇N", "notation": "A star marks what is bound to the surface.", "method": {"slab": "The slab was cut from a glass that learned NEP potentials quenched from the melt, and that r²SCAN+rVV10 relaxed to zero stress. Its lower part is held, and the cut bonds there are capped with H. The learned PET-MAD-S 1.6 annealed both the glass and the slab's top, and r²SCAN+rVV10 then chose among several forms. For this record DFT relaxed all but the 43 held atoms of the slab's 115 (Si₃₅N₃₈H₂₄O₁₈), in a periodic cell of 10.92 by 10.79 Å at 90° (1.18 nm²) that is 27.5 Å high.", "dft": "Plane-wave PAW DFT, with a cutoff of 540 eV (around which the plane waves fade out), the Γ point alone, Gaussian smearing of 0.01 eV and a dipole correction. Each gas is one molecule in a box, at the same cutoff. Structures were converged on r²SCAN+rVV10's own forces, nearly always to 0.04 eV/Å, and to 0.1 unless a doubt says otherwise, by our optimiser, in which a learned potential only chooses the next point. Each energy is then a single point with a search for lower electronic states, magnetic ones included. The values in HSE06-D3(BJ), optB88-vdW, rev-vdW-DF2 and ωB97M-V are such single points on r²SCAN+rVV10's structures, and not those methods' own minima or saddles.", "form": "Its form is the product of a first reaction on the clean face: exchange of its NMe₂ with the face's O–H. Our rule on r²SCAN+rVV10's rates picked it as the likeliest to last, of the forms that were calculated.", "search": "Molecules were added one at a time, from 333 starts in all, which the potential PET-MAD (PET-MAD-S 1.6, learned from r²SCAN without spin), with D3(BJ) added, relaxed and ranked. In that search each took the lowest site that was left, and the earlier ones kept theirs, though DFT may have preferred other sites at each coverage. The best were also annealed from 450 K with a second learned potential. At each listed coverage DFT took a few steps from the best few of each search, and relaxed the lowest. A lower packing may exist."}, "known_errors": ["This method's transition states missed our check against measurements: r²SCAN+rVV10 put 18 of 19, mostly of small molecules on silicon and metals, lower against the gas than experiments do, and was off by 0.38 eV on average (76% of their mean size, or 3.7 decades in a rate at 250 °C), and rev-vdW-DF2 by 0.30 eV (59%). A second check judged r²SCAN+rVV10's mean errors by pass marks that we fixed beforehand. Its measurements are mostly of small molecules, and its desorptions mostly of weakly bound ones, near 200 K. The 55 free-energy barriers to desorption from metals were 22% off, mostly too high, which passes, but is no better than guessing one value for all (rev-vdW-DF2 was 30% off, mostly too low, and misses). Without Au and Ag r²SCAN+rVV10's error is 32%, which would miss. The 31 on bare oxides and graphite were 18% off, which passes (rev-vdW-DF2 was 29% off, and misses). The 20 prefactors of desorption were 1.5 decades off, mostly too high, which only just passes, but is no better than guessing one value for all. The 16 free-energy barriers to a first reaction on metals were 26% off, mostly too low, which misses (rev-vdW-DF2 was 26% off, mostly too low, and misses). The 14 free-energy barriers to a layer's decomposition on metals were 51% off, mostly too high, which misses, and is no better than guessing one value for all (rev-vdW-DF2 was 50% off, and misses). The worst was four times too high, in a perfect layer that left its fragments no free site, and 3 more layers gave no value. The 10 chances that a precursor reacts at a collision were 4.2 decades off, too high in 8, which misses, and is no better than guessing one value for all (rev-vdW-DF2 was 4.0 decades off, too high in 8, and misses). About half of those references are our estimates from the dose that saturates a face, whereas the calculation is for its best site. The 12 chances that H₂ or CH₄ reacts at a collision with a metal were 1.6 decades off, too high in 12, which passes (rev-vdW-DF2 was 1.0 decades off, too high in 10, and passes). The 43 full layers' densities were 27% off, which misses. On metals the outcome was right for 42 of 43 molecules that react on heating, and 18 of 27 that leave whole, which misses. Another 5 of its slowest cases hadn't ended. No rate was checked for a precursor of Mo, Ru or Hf, on a native oxide, or for any precursor on a layer.", "Of 30 random early layers that were searched again, twice as hard and from another seed, 28 (nine on conductors) were compared in r²SCAN+rVV10, as the other two had since been given another form. The full layer's count changed in 10 (36%), by one molecule in seven and by two in three, so its density is rough. At the same coverage the mean energy of adding moved by 0.05 eV on average (4% of its mean size), either way. The first molecule's moved by over 0.1 eV in five, and by 0.69 eV (32%) at most.", "This is one patch of 1.2 nm² of one glass, whose sites differ from each other and from other patches'. Its top has tetrahedra that share an edge, which may be unusually reactive.", "Every molecule takes one form, that of the first on the clean face, and counts only if it lies about as close to the face as that. Later reactions, such as further bonds to the face or cross-links, are left out, as are the barriers to adding each molecule. The cell holds a whole number of molecules, so the density comes in steps of 0.85 per nm². A real layer has disorder and gaps that so small a cell can't show.", "Energies are electronic ones, extrapolated to no smearing, with no zero-point, thermal or entropy terms and no spin–orbit coupling. They hold for this slab and coverage, and the slab's size wasn't varied for this case.", "These are calculated steps on ideal slabs, and no forecast of whether or where a film grows, even where the methods agree. A rule that we built on such steps called 22 of 50 published cases of selective deposition rightly (44%), where always saying “no selectivity” gets 25.", "The Si₂N₂O slab isn't in its lowest form. The values here count from the slab as it was prepared, unless they say otherwise."], "coverages": {"about": "An energy of adding is the equation's, for each molecule that was added since the row before, and is negative where that is favourable. Heights are those of each molecule's top atom above the clean face's four highest heavy atoms. The hidden share and the widest opening (a circle's diameter) are of the molecules' van der Waals spheres, seen from straight above. The spacing is the mean distance to the nearest molecule's foot. Charges are Bader's, for each molecule's largest fragment. All but the energies are r²SCAN+rVV10's.", "in_order": [{"molecules": 0, "per_nm2": 0.0, "protons_on_the_face": {"N–H": 8, "O–H": 4}, "dipole_e_Å": -0.1, "levels_from_the_vacuum_eV": {"highest_filled": -5.58, "lowest_empty": -1.13}}, {"molecules": 1, "per_nm2": 0.8, "energy_of_adding_eV": {"r²SCAN+rVV10": -1.01, "rev-vdW-DF2": -0.91, "optB88-vdW": -1.05, "HSE06-D3(BJ)": -1.07, "ωB97M-V": -1.03}, "bonds_to_the_face": {"Si–O": {"for_each_molecule": 1.0, "mean_Å": 1.65}}, "heights_Å": [3.3], "spacing_Å": 10.8, "hidden_share": 0.28, "widest_opening_Å": 8.2, "charge_e": 0.87, "protons_on_the_face": {"N–H": 8, "O–H": 3}, "dipole_e_Å": 0.09, "levels_from_the_vacuum_eV": {"highest_filled": -5.29, "lowest_empty": -0.87}}, {"molecules": 2, "per_nm2": 1.7, "bonds_to_the_face": {"Si–O": {"for_each_molecule": 1.0, "mean_Å": 1.66}}, "heights_Å": [2.9, 3.5], "spacing_Å": 5.4, "hidden_share": 0.55, "widest_opening_Å": 4.3, "charge_e": 0.85, "protons_on_the_face": {"N–H": 8, "O–H": 2}, "dipole_e_Å": 0.11, "levels_from_the_vacuum_eV": {"highest_filled": -5.26, "lowest_empty": -0.81}}, {"molecules": 3, "per_nm2": 2.5, "is": "the full layer", "bonds_to_the_face": {"Si–O": {"for_each_molecule": 1.0, "mean_Å": 1.66}}, "heights_Å": [3.1, 3.4, 3.8], "spacing_Å": 4.9, "hidden_share": 0.76, "widest_opening_Å": 2.6, "charge_e": 0.85, "protons_on_the_face": {"N–H": 8, "O–H": 1}, "dipole_e_Å": 0.29, "levels_from_the_vacuum_eV": {"highest_filled": -4.98, "lowest_empty": -0.66}}, {"molecules": 4, "per_nm2": 3.4, "is": "one more than the full layer", "bonds_to_the_face": {"Si–O": {"for_each_molecule": 0.8, "mean_Å": 1.66}, "Si–N": {"for_each_molecule": 0.2, "mean_Å": 1.72}}, "heights_Å": [3.1, 3.4, 3.5, 3.8], "spacing_Å": 5.0, "hidden_share": 0.91, "widest_opening_Å": 1.7, "charge_e": 0.84, "protons_on_the_face": {"N–H": 7, "O–H": 1}, "dipole_e_Å": 0.18, "levels_from_the_vacuum_eV": {"highest_filled": -5.14, "lowest_empty": -0.65}}]}, "full_layer": {"criterion": "By our own criterion the layer is full once further molecules would each gain over 0.6 eV less than the first, on average. That includes 0.1 eV, as its first molecule lies deeper than in the separate calculation on the clean face. The rest is the least limit that we use.", "molecules": 3, "per_nm2": 2.5, "count_by_each_method_among_the_listed_coverages": {"r²SCAN+rVV10": 3, "rev-vdW-DF2": 3, "optB88-vdW": 3, "HSE06-D3(BJ)": 3, "ωB97M-V": 3}}, "values": [{"quantity": "the energy of adding the first molecule", "eV": {"r²SCAN+rVV10": -1.01, "rev-vdW-DF2": -0.91, "optB88-vdW": -1.05, "HSE06-D3(BJ)": -1.07, "ωB97M-V": -1.03}, "agreement": "The slab's 5 methods with dispersion agree on the sign, and span 0.16 eV, or 16% of r²SCAN+rVV10's value."}, {"quantity": "the mean energy of adding a molecule, up to the full layer", "eV": {"r²SCAN+rVV10": -0.77, "rev-vdW-DF2": -0.66, "optB88-vdW": -0.83, "HSE06-D3(BJ)": -0.85, "ωB97M-V": -0.83}, "agreement": "The slab's 5 methods with dispersion agree on the sign, and span 0.19 eV, or 25% of r²SCAN+rVV10's value."}], "structure": {"about": "The full layer as r²SCAN+rVV10 relaxed it, in Å, without the hydrogens on carbon. The vacuum lies along +z.", "cell_in_the_plane": [[10.92, 0.0], [0.07, 10.79]], "molecules": ["Si 11.36 1.02 18.31; C 10.78 -0.47 19.27; C 13.22 0.90 18.36; C 10.73 2.61 19.04", "Si 7.12 9.07 17.54; C 8.17 10.58 17.41; C 5.35 9.53 17.93; C 7.85 7.91 18.81", "Si 3.26 4.99 18.34; C 2.04 6.26 19.01; C 3.46 3.70 19.67; C 4.93 5.73 18.02"], "atoms_of_the_face_that_they_are_bonded_to": "O 7.23 8.34 16.07; O 10.78 1.01 16.75; O 2.68 4.32 16.94"}, "run_times": ["search for a layer's packing with the learned potential PET-MAD and D3(BJ), 5 runs (128 to 180 atoms): 322 to 587 s each on 32 vCPUs (AMD EPYC).", "r²SCAN+rVV10 relaxation, with the learned potential PET-MAD choosing the steps, 3 runs (115 to 139 atoms): 24 to 197 s each on 16 vCPUs (AMD EPYC, Intel Xeon).", "r²SCAN+rVV10 single point, with a search for lower electronic states, 7 runs (115 to 163 atoms): 41 to 210 s each on 16 vCPUs (AMD EPYC, Intel Xeon).", "anneals by molecular dynamics, and relaxations with a learned potential, and not DFT, 4 runs (127 to 163 atoms): 167 to 224 s each on one shared H100.", "r²SCAN+rVV10 start of a relaxation, with the learned potential PET-MAD choosing the steps, 20 runs (127 to 163 atoms): 26 to 222 s each on 16 vCPUs (AMD EPYC, Intel Xeon).", "r²SCAN+rVV10 relaxation of a molecule in the DFT code, with the learned potential PET-MAD choosing the steps, 2 runs (10 to 22 atoms): 44 to 46 s each on 8 vCPUs (AMD EPYC, Intel Xeon).", "r²SCAN+rVV10 single point of a molecule in the DFT code, with a search for lower electronic states, 2 runs (10 to 22 atoms): 43 to 49 s each on 8 vCPUs (AMD EPYC, Intel Xeon).", "search for a layer's weakest molecule with the learned potential PET-MAD and D3(BJ) (154 atoms): 91 s on 16 vCPUs (AMD EPYC).", "rev-vdW-DF2 single point, with a search for lower electronic states, 6 runs (115 to 163 atoms): 38 to 229 s each on 16 vCPUs (AMD EPYC, Intel Xeon).", "optB88-vdW single point, with a search for lower electronic states, 6 runs (115 to 163 atoms): 33 to 130 s each on 16 vCPUs (AMD EPYC, Intel Xeon).", "HSE06-D3(BJ) single point, with a search for lower electronic states, 6 runs (115 to 163 atoms): 117 to 478 s each on 16 vCPUs (AMD EPYC, Intel Xeon).", "ωB97M-V single point, with a search for lower electronic states, 6 runs (115 to 163 atoms): 509 to 1,430 s each on 16 vCPUs (AMD EPYC, Intel Xeon).", "rev-vdW-DF2 single point of a molecule in the DFT code, with a search for lower electronic states, 2 runs (10 to 22 atoms): 26 to 27 s each on 8 vCPUs (AMD EPYC).", "optB88-vdW single point of a molecule in the DFT code, with a search for lower electronic states, 2 runs (10 to 22 atoms): 25 to 27 s each on 8 vCPUs (AMD EPYC).", "HSE06-D3(BJ) single point of a molecule in the DFT code, with a search for lower electronic states (22 atoms): 11 s on one H200.", "ωB97M-V single point of a molecule in the DFT code, with a search for lower electronic states (22 atoms): 22 s on one H200.", "HSE06-D3(BJ) single point of a molecule in the DFT code, with a search for lower electronic states (10 atoms): 35 s on 8 vCPUs (AMD EPYC).", "ωB97M-V single point of a molecule in the DFT code, with a search for lower electronic states (10 atoms): 80 s on 8 vCPUs (AMD EPYC)."]}